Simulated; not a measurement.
{"formula": "CuTi2O2(PO4)2", "space_group": "P2_1/c", "property": "electric field gradients and quadrupole couplings", "method": {"name": "r²SCAN", "program": "dft", "known_error": "In our tests on 74 crystals, none a known magnet or with a U, 83 quadrupole couplings lay typically 10% from the measured ones, but small ones can be far off, and in four salts with nearly degenerate d orbitals Fe's Mössbauer splittings were mostly 1.6 to 3 times too large."}, "notes": ["The gradients are for atoms at rest. Vzz is the tensor's principal value of largest size. A coupling is the size of eQVzz/h, for the isotope's tabulated quadrupole moment Q (Stone, IAEA, INDC(NDS)-0833, 2021). A site's number counts its element's sites in the structure's order.", "The gradients are those of the magnetic state, whose order, uneven filling of the orbitals or slight distortion can give a site a gradient or an asymmetry that the structure's symmetry forbids. Where it makes a site's atoms differ, the largest is given. An NQR line leaves out the hyperfine field of that order, which would split it.", "The remaining notes are on the crystal's structure and ground state.", "r²SCAN can choose the wrong magnetic order, or give one to a crystal that really has none."], "caution": "Some of these results are doubtful; see the notes after them.", "values": {"sites": {"Cu": {"Vzz_1e21_V_per_m2": -16.9, "asymmetry": 0.06, "Vzz_axis": "at 86° to its shortest bond (to O)", "isotope": "63Cu", "quadrupole_coupling_size_MHz": 89.7, "highest_NQR_line_MHz": 44.9}, "Ti": {"Vzz_1e21_V_per_m2": -3.29, "asymmetry": 0.78, "isotope": "49Ti", "quadrupole_coupling_size_MHz": 19.6, "highest_NQR_line_MHz": 3.93}, "P": {"Vzz_1e21_V_per_m2": 1.83, "asymmetry": 0.53}, "O1": {"Vzz_1e21_V_per_m2": 9.37, "asymmetry": 0.29, "isotope": "17O", "quadrupole_coupling_size_MHz": 5.8, "highest_NQR_line_MHz": 1.71}, "O2": {"Vzz_1e21_V_per_m2": 9.63, "asymmetry": 0.81, "isotope": "17O", "quadrupole_coupling_size_MHz": 5.96, "highest_NQR_line_MHz": 1.63}, "O3": {"Vzz_1e21_V_per_m2": 3.31, "asymmetry": 0.73, "isotope": "17O", "quadrupole_coupling_size_MHz": 2.05, "highest_NQR_line_MHz": 0.567}, "O4": {"Vzz_1e21_V_per_m2": 9.28, "asymmetry": 0.09, "isotope": "17O", "quadrupole_coupling_size_MHz": 5.74, "highest_NQR_line_MHz": 1.72}, "O5": {"Vzz_1e21_V_per_m2": 9.55, "asymmetry": 0.04, "isotope": "17O", "quadrupole_coupling_size_MHz": 5.91, "highest_NQR_line_MHz": 1.77}}}, "structure": {"cell": {"a": 7.055, "b": 7.845, "c": 7.281, "beta": 119.11}, "sites": [["Cu", "2a", 0, 0, 0], ["Ti", "4e", 0.2626, 0.2184, 0.4644], ["P", "4e", 0.2502, 0.5977, 0.2521], ["O", "4e", 0.0565, 0.7122, 0.1221], ["O", "4e", 0.1843, 0.029, 0.8755], ["O", "4e", 0.2248, 0.1474, 0.2222], ["O", "4e", 0.3126, 0.0096, 0.6142], ["O", "4e", 0.4413, 0.7075, 0.4032]], "relaxed_in": "r²SCAN", "starting_structure": "a calculated one from the Materials Project"}, "ground_state": {"method": "r²SCAN", "program": "dft", "energy_above_hull_meV_per_atom": 0, "magnetic_order": "ferromagnetic", "kind_of_order_is_decided_in_this_method": false}, "notes_on_the_results": {"notes": ["Among the atoms of Cu, Vzz lies along 2 different directions.", "By Löwdin's projections, Cu's d orbitals hold 9.25 electrons, and dxy + dx²−y² − (dxz + dyz)/2 − dz² is −0.65, with z along the axis of Vzz. These counts move charge from anions to cations, so they compare only between sites with like neighbours, and to about 0.03 electron. A positive imbalance makes Vzz more positive, but uneven p orbitals, which aren't counted, often outweigh it.", "Where the asymmetry is near 1, Vzz's sign and axis say little.", "The remaining notes are on the crystal's structure and ground state.", "The magnetic order is undecided, since the lowest states are too close to rank with confidence.", "The gap depends on the order: in r²SCAN and on the same k-points, another state, with opposed spins and no net moment, has a gap that is 0.16 eV wider.", "Without a U, the gap in r²SCAN of a compound with moments on an open d shell can be several times too narrow."]}, "run_times": {"this_property": ["r²SCAN single point with electric field gradients (30 atoms, 144 k-points, spin-polarised): 49 s on 16 vCPUs (AMD EPYC).", "r²SCAN single point (30 atoms, 144 k-points, spin-polarised): 57 s on 16 vCPUs (AMD EPYC).", "Together these used 28 vCPU-minutes."]}}